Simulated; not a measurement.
{"step": "Al(CH3)2F* → Al(CH3)2* + F*", "face": "Rh(211)", "about": "Part of a network of reactions for the thermal atomic layer deposition of Rh on itself. The slab was cut from the crystal at rev-vdW-DF2's lattice (a = 3.811 Å), and is 8.4 Å thick, with its lowest 50% of atoms held. It has (111) terraces three atoms wide, between (100) steps. In rev-vdW-DF2's tests of this slab with Cl, CO and an adatom, a finer k-mesh than the energies' moved an energy of adsorption by up to 0.02 eV (1.3%), a wider cell (where the site was the same) by 0.006 eV (0.4%), and more held layers by 0.03 eV (1.7%), where the percentages are of those energies' mean size. The clean slab has no moment in rev-vdW-DF2, but r²SCAN+rVV10 has a magnetic state that is 2 meV an atom lower, which isn't used.", "method": "Plane-wave PAW DFT in our DFT code. rev-vdW-DF2 made the structures and vibrations, from starts that learned potentials proposed, and r²SCAN+rVV10, optB88-vdW and RPBE are single points on those structures. optB88-vdW is close kin to rev-vdW-DF2, so their agreement shows little, and RPBE has no dispersion, so it binds large fragments too weakly. A star marks what is adsorbed. Each fragment is alone in its cell on a clean face, where a film that grows is crowded and rough. Energies are electronic, with no zero-point energy unless they say so. The slab is Rh72, with its lowest 36 atoms held, in a cell of 1.07 nm² by 25 Å, with a dipole correction. Its k-mesh is 2×2 shifted for structures and 3×3 for energies, which are extrapolated from a Gaussian smearing of 0.2 eV. Each energy had a search for lower electronic states. rev-vdW-DF2's also tested for a magnet, and the other methods have spin only where it found one. Wavenumbers are with the slab held still, so by the reduced mass the stretch of a bond to one of its atoms is too low, by up to about half where that atom is much the lighter. Reactants and products are each at their lowest found, and apart, from runs that aren't among those timed here. Free molecules and solids were relaxed in rev-vdW-DF2 too, in cells and meshes of their own, and each method has one cutoff for them and the slab. Atoms count as bonded within 1.22 times the sum of their covalent radii plus 0.1 Å, and hollows of different stacking aren't told apart.", "search": "The learned potential PET-MAD began 18 scans and 40 guesses with the bonds half made, and refined the lowest, which it also tried at 24 other places. Another learned potential climbed from 32 copies of the lowest tops. A second search began from a low pose of Al(CH3)2F* that DFT had relaxed, and DFT also tried pulling that apart. DFT tried 3 of the lowest paths, and a lower one may exist. Moves between sites and conformers are taken to be faster than the step. One calculator jumped between all these structures, which is the likely cause of any warning on its trajectory's energy.", "known_errors": ["Against 15 barriers of small molecules on Ru, Rh, Ir and NiAl, derived from measurements (three are those of functionals that match molecular beams, one of them RPBE), the mean absolute error was 0.41 eV (46% of the mean size) in rev-vdW-DF2, 0.50 (55%) in r²SCAN+rVV10, 0.35 (39%) in optB88-vdW and 0.16 (18%) in RPBE. On average rev-vdW-DF2 put the 7 from the gas 0.56 eV (77%) too low, the 5 splittings on the surface 0.29 eV (31%) too low and the 3 recombinations 0.28 eV (22%) too high. In rev-vdW-DF2, 29 differences between them of over 0.2 eV (0.87 on average) were 58% off, and 86% had the right sign. So rev-vdW-DF2 missed our pass mark (0.2 eV and 25%, with differences under 50% off and 85% right in sign). RPBE met it. Trends between faces are barely tested. No measured case had a halogen, a precursor or a large ligand, or was on Mo or a silicide.", "In all 26 whole reactions that were checked against tabulated enthalpies (of metal halides, carbonyls and RuO₄), all four methods put the way from the gaseous precursor to the film too far uphill, by a mean 1.6 to 1.9 eV a molecule (47% to 57% of the mean size). Their spread doesn't show this error, and how it's shared among the steps is unknown.", "A random 162 steps were searched again on PET-MAD alone, about three times as hard and from another seed. In rev-vdW-DF2 its top was over 0.1 eV lower (about 14% of a typical barrier) in 24, and that much higher in 11. Only 10 of the lower ones were converged saddles that lead to the products, and those were at most 0.5 eV lower.", "As a test of the program alone, VASP made r²SCAN+rVV10 single points on the same structures for 1099 steps of smaller fragments without spin. Its barriers differed from our DFT code's by a mean 0.004 eV (0.6% of their mean size), and by at most 0.03."], "outcome": "The top is a saddle that was converged on DFT's forces, with a negative curvature along its mode. DFT relaxations from its two sides gave the structures before and after it. Those could stop at 0.05 eV/Å, so either may be a shelf and no true minimum.", "top_above_the_reactants_eV": {"rev-vdW-DF2": 1.32, "r²SCAN+rVV10": 1.41, "optB88-vdW": 1.28, "RPBE": 1.18, "range": "0.23 eV, 18% of their mean size (0.13 eV without RPBE)"}, "top_above_the_free_molecule_eV": {"rev-vdW-DF2": -1.02, "r²SCAN+rVV10": -1.37, "optB88-vdW": -1.0, "RPBE": -0.12, "range": "1.25 eV, 142% of their mean size (0.37 eV without RPBE)", "signs": "agree"}, "reaction_energy_eV": {"rev-vdW-DF2": 0.7, "r²SCAN+rVV10": 0.62, "optB88-vdW": 0.79, "RPBE": 0.9, "range": "0.28 eV, 37% of their mean size (0.17 eV without RPBE)", "signs": "agree"}, "rates": {"about": "By transition-state theory, at kT/h over the highest in free energy of the top and the two sides, with no tunnelling, diffusion or count of equivalent paths. Where two fragments meet, a constant is per site, and is to be multiplied by both coverages. The adsorbate's atoms vibrate harmonically on a rigid slab, with imaginary modes and those under 50 cm⁻¹ raised to that, which understates the entropy of what is loosely bound.", "°C": [200, 300, 400], "forward": {"rev-vdW-DF2_zero_point_change_to_the_top_eV": -0.02, "rev-vdW-DF2_prefactor_over_the_top_at_300_°C_per_s": "1.2e+13", "log10_rate_constant_per_s": {"rev-vdW-DF2": [-0.7, 1.7, 3.4], "r²SCAN+rVV10": [-1.7, 0.9, 2.8], "optB88-vdW": [-0.3, 2.0, 3.7], "RPBE": [0.7, 2.9, 4.5], "range": [2.4, 2.0, 1.7], "range_without_RPBE": [1.4, 1.1, 0.9]}}, "backward": {"rev-vdW-DF2_zero_point_change_to_the_top_eV": 0.0, "rev-vdW-DF2_prefactor_over_the_top_at_300_°C_per_s": "1.4e+14", "log10_rate_constant_per_s": {"rev-vdW-DF2": [7.5, 8.7, 9.6], "r²SCAN+rVV10": [5.7, 7.2, 8.3], "optB88-vdW": [8.9, 9.8, 10.5], "RPBE": [11.1, 11.7, 12.1], "range": [5.4, 4.5, 3.8], "range_without_RPBE": [3.2, 2.6, 2.2]}}, "from_the_gas": {"about": "Of an ideal gas that is trapped at every collision, and then either leaves or takes this step, on 15 sites a nm².", "collisions_per_site_and_s_at_10_Pa": [9300.0, 8400.0, 7800.0], "log10_chance_per_collision": {"rev-vdW-DF2": [0.0, 0.0, 0.0], "r²SCAN+rVV10": [0.0, 0.0, 0.0], "optB88-vdW": [0.0, 0.0, 0.0], "RPBE": [-3.5, -3.5, -3.5], "range": [3.5, 3.5, 3.5], "range_without_RPBE": [0.0, 0.0, 0.0]}}}, "in_rev-vdW-DF2": {"apart": {"Al(CH3)2F*": "Al to 3 Rh; C to 1 Rh (×2)", "Al(CH3)2*": "Al to 5 Rh; C to 1 Rh (×2)", "F*": "F to 2 Rh"}, "along_the_path": {"before": {"eV_against_the_top_on_the_structures_mesh": -0.97, "parting_Al1–F10_Å": 1.75, "bonded": "Al to 3 Rh; C to 1 Rh; F to 1 Rh"}, "top": {"eV_against_the_top_on_the_structures_mesh": 0.0, "parting_Al1–F10_Å": 2.64, "bonded": "Al to 3 Rh; C to 1 Rh; F to 1 Rh"}, "after": {"eV_against_the_top_on_the_structures_mesh": -0.12, "parting_Al1–F10_Å": 3.32, "bonded": "Al to 3 Rh; C to 1 Rh; F to 2 Rh"}}, "at_the_top": {"bonds_to_the_slab_Å": {"Al1–Rh(s)": [2.46, 2.5, 2.52], "C2–Rh(s)": [2.15], "F10–Rh(s)": [2.06]}, "own_bonds_Å": {"Al1–C2": 2.37, "Al1–C6": 1.95}, "bader_charge_e": 0.43, "bader_charges_e": {"Al1": 2.07, "C2": -0.38, "C6": -0.72, "F10": -0.66}, "work_function_eV": {"clean": 5.15, "with_it": 4.99}, "d_band_centre_of_the_bonded_atoms_when_clean_eV": -1.69, "largest_move_of_a_slab_atom_Å": 0.11, "wavenumbers_cm-1": "172i 54 60 69 84 92 110 135 152 180 259 393 426 599 643 656 674 691 1166 1184 1368 1388 1393 1405 2867 2939 2953 3011 3023 3028", "structure_Å": "Al1 0.00 0.00 1.64; C2 0.11 2.30 2.18; H3 0.79 1.72 2.85; H4 0.65 3.25 2.00; H5 -0.82 2.50 2.73; C6 -0.46 -0.87 3.32; H7 0.32 -0.68 4.07; H8 -1.42 -0.49 3.70; H9 -0.55 -1.95 3.17; F10 2.59 -0.50 1.84; Rh(s) -0.58 -0.68 -0.70; Rh(s) -0.26 1.91 0.10; Rh(s) 1.92 0.18 0.01"}}, "notes": ["No barrier was sought between the gas and its adsorbed state."], "run_times": ["a search for a fragment's poses with the learned potential PET-MAD (82 atoms): 882 s on 16 vCPUs (AMD EPYC).", "a search for a step's saddles with the learned potential PET-MAD, 2 runs (82 atoms): 676 to 4,024 s each on 16 vCPUs (AMD EPYC, Intel Xeon).", "rev-vdW-DF2 search for a saddle and its ends in our DFT code, with the learned potential PET-MAD choosing the steps, 4 runs (82 atoms): 353 to 2,042 s each on 16 vCPUs (AMD EPYC, Intel Xeon).", "rev-vdW-DF2 relaxation of a slab in our DFT code (72 atoms): 34 s on 16 vCPUs (AMD EPYC).", "rev-vdW-DF2 single point on a slab in our DFT code, with a search for lower electronic states, 3 runs (72 to 82 atoms): 25 to 363 s each on 16 vCPUs (AMD EPYC).", "r²SCAN+rVV10 single point on a slab in our DFT code, with a search for lower electronic states, 2 runs (72 to 82 atoms): 122 to 156 s each on 16 vCPUs (AMD EPYC).", "optB88-vdW single point on a slab in our DFT code, with a search for lower electronic states, 2 runs (72 to 82 atoms): 38 to 126 s each on 16 vCPUs (AMD EPYC).", "RPBE single point on a slab in our DFT code, with a search for lower electronic states, 2 runs (72 to 82 atoms): 29 to 59 s each on 16 vCPUs (AMD EPYC, Intel Xeon).", "searches for saddles and their ends with a learned potential, and not DFT (82 atoms): 21 s on one shared H100.", "rev-vdW-DF2 force constants of an adsorbate by finite differences in our DFT code, 2 runs (82 atoms): 630 to 690 s each on 16 vCPUs (AMD EPYC)."]}